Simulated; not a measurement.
{"formula": "Pr2Co15Ga2", "space_group": "R-3m", "property": "relaxed structure and formation energy", "method": {"name": "r²SCAN", "program": "our DFT code", "known_error": "On magnetic metals in our tests, it missed measured formation enthalpies by 0.08 eV per atom and volumes by 2% on average. Its competing phases and elements may have used any of our builds. Put on one zero, their energies agreed within 0.13 meV per atom in nine of ten, but about one magnetic run in fifty ended in another state."}, "notes": ["A learned potential took the relaxation's first steps, and DFT finished it. No distortion of lower symmetry was looked for, except any that an order of spins or orbitals brings, so the crystal may be unstable against one.", "The hull is built from a list of measured and predicted phases of these elements, in the same method. Most of those were relaxed by a learned potential and then loosely by DFT, which in a few left the potential's cell as it was.", "The states at the Fermi level are averaged over about 0.1 eV.", "A label such as Co1 counts that element's sites, in the structure's order.", "The formation energy is relative to double hcp Pr, ferromagnetic fcc Co (lower in r²SCAN than its usual form) and α-Ga.", "Our list of phases has no other structure of this formula, so none was compared.", "Pr is calculated as trivalent, with its 4f electrons held in the core, so their moment and levels are left out. Its PAW file is pslibrary's, regenerated with an added f projector that was set by agreement with VASP.", "Holding 4f in the core leaves false steps in formation energy from one lanthanide to the next. The energy above the hull mostly cancels these steps. r²SCAN puts the magnetic metals Cr, Fe and Co too low in energy beside many of their compounds, so one that has been made can seem unstable, most of all where that element is among its competing phases. In our tests, the formation energies of CoSb, Co₂P, Zr₂Co, HfCo₂, FeGe, FeSi and Cr₃Si lay about 0.1 to 0.2 eV per atom above measured ones, but those of Pt's alloys with Cr or Fe (CrPt₃, FePt, FePt₃ and Fe₃Pt) lay about as far below. A frozen 4f shell overstates the lanthanides' contraction.", "r²SCAN can give a metal moments that are too large, or that the real one lacks, and can choose the wrong order."], "structure": {"cell": {"a": 8.429, "c": 12.337}, "sites": [["Pr", "6c", 0, 0, 0.3516], ["Co", "9d", 0.5, 0, 0.5], ["Co", "18f", 0.2824, 0, 0], ["Co", "18h", 0.1666, 0.8334, 0.1819], ["Ga", "6c", 0, 0, 0.1042]], "relaxed_in": "r²SCAN", "before_relaxation": {"source": "a calculated one from the Materials Project", "space_group": "R-3m", "cell": {"a": 8.46, "c": 12.324}, "sites": [["Pr", "6c", 0, 0, 0.3513], ["Co", "9d", 0.5, 0, 0.5], ["Co", "18f", 0.2858, 0, 0], ["Co", "18h", 0.1662, 0.8338, 0.1817], ["Ga", "6c", 0, 0, 0.1061]]}}, "values": {"formation_energy_eV_per_atom": -0.025, "energy_above_hull_meV_per_atom": 119, "band_gap_eV": 0.0, "states_at_fermi_level_per_eV_per_atom": 0.66, "unenhanced_sommerfeld_coefficient_mJ_per_K2_per_mol_of_atoms": 1.55, "density_g_per_cm3": 8.57, "volume_Å3_per_atom": 13.32, "magnetic_order_without_4f_moments": "ferromagnetic", "kind_of_order_is_decided_in_this_method": true, "net_moment_without_4f_moments_μB_per_formula_unit": 23.9, "dimensions_of_bonding": 3, "is_polar": false, "nearest_neighbours_Å": {"Co–Co": 2.38, "Co–Ga": 2.55, "Pr–Co": 2.94}, "neighbours": {"Pr": "18 Co at 2.94 to 3.34 Å, 1 Ga at 3.05 Å and 1 Pr at 3.66 Å", "Co1": "8 Co (4 at 2.40 and 4 at 2.44 Å), 2 Ga at 2.55 Å and 2 Pr at 3.34 Å [icosahedron]", "Co2": "8 Co at 2.38 to 2.62 Å, 2 Ga at 2.71 Å and 2 Pr at 3.06 Å [distorted icosahedron]", "Co3": "8 Co at 2.44 to 2.62 Å, 1 Ga at 2.61 Å and 3 Pr (1 at 2.94, 1 at 3.16 and 1 at 3.21 Å) [distorted icosahedron]", "Ga": "12 Co (3 at 2.55, 3 at 2.61 and 6 at 2.71 Å), 1 Ga at 2.57 Å and 1 Pr at 3.05 Å"}, "lowest_mixture_of_other_formulas": [{"formula": "Co", "share_of_atoms": 0.789}, {"formula": "PrGa", "space_group": "Cmcm", "share_of_atoms": 0.21, "formation_energy_eV_per_atom": -0.685, "structure_is_from": "the Materials Project"}], "energy_above_that_mixture_meV_per_atom": 119}, "notes_on_the_results": {"notes": ["The relaxed crystal is itself among the listed phases, one from the Materials Project, and the Materials Project or the COD lists a sample in its space group."]}, "run_times": {"relaxation_and_ground_state": ["The learned potential PET-OMat, first guess at the structure, which DFT may not use (19 atoms): 14 s on 4 vCPUs (AMD EPYC).", "Our DFT code, r²SCAN single point, 4 runs (19 atoms): from 16 s (6×6×6 k-mesh, light settings) to 81 s (400 k-points, spin-polarised) on 4 vCPUs, summing to 2.5 min.", "Our DFT code, r²SCAN single point, 6 runs (spin-polarised): from 14 s (19 atoms, 6×6×6 k-mesh, light settings) to 1.9 min (38 atoms, 108 k-points, light settings) on 16 vCPUs, summing to 5.8 min.", "Our DFT code, r²SCAN relaxation (19 atoms, 175 k-points, spin-polarised, 6 steps): 5 s on one H100 GPU.", "Our DFT code, r²SCAN relaxation (38 atoms, 108 k-points, spin-polarised, 7 steps): 96 s on 16 vCPUs (AMD EPYC).", "Our DFT code, r²SCAN single point, 4 runs (spin-polarised, light settings): from 65 s (19 atoms, 6×6×6 k-mesh) to 16 min (38 atoms, 108 k-points) on 16 vCPUs, summing to 33 min.", "Our DFT code, r²SCAN single point (19 atoms, 6×6×6 k-mesh, spin-polarised, light settings): 3.4 min on 4 vCPUs (AMD EPYC 9R14).", "Our DFT code, r²SCAN single point (19 atoms, 6×6×6 k-mesh, spin-polarised, light settings): 4.9 min on 32 vCPUs (AMD EPYC).", "Our DFT code, r²SCAN single point, with its SCF unconverged (19 atoms, 6×6×6 k-mesh, spin-polarised, light settings): 3.3 min on 16 vCPUs (AMD EPYC).", "Our DFT code, r²SCAN relaxation, with its SCF unconverged (19 atoms, 175 k-points, spin-polarised): 12 min on 4 vCPUs (Intel Xeon Platinum 8375C).", "Our DFT code, r²SCAN relaxation (19 atoms, 175 k-points, spin-polarised, 8 steps): 3.4 min on one H100 GPU.", "Our DFT code, r²SCAN single point with band energies (19 atoms, 400 k-points, bands at 110 k-points, spin-polarised): 4.5 min on 4 vCPUs (Intel Xeon Platinum 8488C).", "Together these used 16 vCPU-hours and 3.5 min of an H100."]}}